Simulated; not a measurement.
{"formula": "C10H16Cl2Si2", "space_group": "P2_1/c", "property": "spin–orbit splittings at the band edges", "method": {"name": "r²SCAN with spin–orbit coupling", "program": "dft", "known_error": "In our tests on 11 semiconductors with no atom heavier than tellurium, r²SCAN's split-off energies were typically 5% under the measured ones (in Carrier and Wei, arXiv:cond-mat/0403409), while its gaps are usually too narrow, and its spin splittings have had only one test against measurement (Sakano et al., arXiv:1205.3005)."}, "notes": ["The bands, and so the gap, were made self-consistent with spin–orbit coupling, with no atom moved.", "The crystal has an inversion, which with time reversal keeps every level twofold, so no band's spins are split.", "Coordinates of k are in the reciprocal axes of the conventional cell.", "The remaining notes are on the crystal's structure and ground state.", "In a crystal of molecules, the gap in r²SCAN+rVV10 was typically 35 to 45% narrower than by G₀W₀ in our tests."], "values": {"r²SCAN_gap_without_the_coupling_eV": 4.55, "r²SCAN_gap_with_the_coupling_eV": 4.55, "valence_top_at": "Γ", "conduction_bottom_at": "zone-boundary point k = (0.5, 0, 0)", "valence_spin_splitting_meV": 0, "valence_spin_splitting_coefficient_α_eV_Å": 0, "conduction_spin_splitting_meV": 0, "conduction_spin_splitting_coefficient_α_eV_Å": 0}, "structure": {"cell": {"a": 6.351, "b": 10.115, "c": 11.491, "beta": 117.14}, "sites": [["Si", "4e", 0.1023, 0.2176, 0.2316], ["C", "4e", 0.0415, 0.0949, 0.0988], ["C", "4e", 0.1642, 0.7542, 0.248], ["C", "4e", 0.1852, 0.5436, 0.4774], ["C", "4e", 0.2257, 0.0494, 0.0743], ["C", "4e", 0.3543, 0.1637, 0.3869], ["H", "4e", 0.1216, 0.6749, 0.6688], ["H", "4e", 0.2249, 0.6633, 0.2214], ["H", "4e", 0.3085, 0.7047, 0.8361], ["H", "4e", 0.3324, 0.5771, 0.4615], ["H", "4e", 0.3123, 0.0684, 0.4163], ["H", "4e", 0.4042, 0.086, 0.1329], ["H", "4e", 0.3819, 0.235, 0.4639], ["H", "4e", 0.5186, 0.1537, 0.3791], ["Cl", "4e", 0.2029, 0.1079, 0.6718]], "relaxed_in": "r²SCAN+rVV10", "starting_structure": "a measured one from the Crystallography Open Database"}, "ground_state": {"method": "r²SCAN+rVV10", "program": "dft", "energy_above_hull_meV_per_atom": 70, "magnetic_order": "none"}, "notes_on_the_results": {"notes": ["Without the coupling, neither edge is a threefold level that lies clear of the other bands, so no split-off energy is given."]}, "run_times": {"this_property": ["r²SCAN single point, 2 runs (60 atoms): 5 s (16 k-points) and 16 s (60 k-points) on 16 vCPUs (AMD EPYC).", "r²SCAN single point with band energies, 2 runs (60 atoms, 16 k-points): 12 s (bands at 30 k-points) and 18 s (bands at 69 k-points) on 16 vCPUs (AMD EPYC).", "r²SCAN+SOC single point with band energies (60 atoms, 16 k-points, with a search for the band edges over many further k-points): 24 s on 16 vCPUs (AMD EPYC).", "Together these used 20 vCPU-minutes."]}}